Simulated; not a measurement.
{"formula": "CuCr4RhSe8", "space_group": "F-43m", "property": "surface energy and work function", "of": {"face": "(1 1 1)", "terminations": ["Cu, with 3 Se at 0.79 Å beneath it as cut", "Cr, with Rh at 0.80 Å beneath it as cut"]}, "method": {"name": "r²SCAN on a slab", "program": "dft"}, "notes": ["The cut breaks 6.4 Cr–Se (2.50 Å), 2.1 Cu–Se (2.39 Å) and 2.1 Rh–Se (2.41 Å) bonds per nm², for the two new faces together.", "The slab's two sides differ, so its energy and stress are their means, and any pair of numbers is in the order of the terminations.", "The slab is bare and stoichiometric. A learned potential (PET-OMat) chose its cut and starting positions, from which r²SCAN relaxed it, with its middle held.", "The remaining notes are on the crystal's structure and ground state.", "Without a U, r²SCAN can turn an insulating sulfide or selenide with moments into a metal, as r²SCAN did GaV₄S₈ in our tests, though most such metals had no gap in HSE06 either.", "r²SCAN can give a metal moments that are too large, or that the real one lacks, and can choose the wrong order."], "caution": "Some of these results are doubtful; see the notes after them.", "values": {"mean_surface_energy_J_per_m2": null, "work_function_eV": null}, "structure": {"cell": {"a": 10.424}, "sites": [["Cu", "4a", 0, 0, 0], ["Cr", "16e", 0.6277, 0.6277, 0.6277], ["Rh", "4c", 0.25, 0.25, 0.25], ["Se", "16e", 0.3834, 0.3834, 0.3834], ["Se", "16e", 0.8678, 0.8678, 0.8678]], "relaxed_in": "r²SCAN", "starting_structure": "a calculated one from the Open Quantum Materials Database", "slab": {"atoms": 28, "thickness_A": 12.0, "surface_cell": {"a": 7.37, "b": 7.37, "gamma": 120.0}}}, "ground_state": {"method": "r²SCAN", "program": "dft", "energy_above_hull_meV_per_atom": 68, "magnetic_order": "ferromagnetic", "kind_of_order_is_decided_in_this_method": false}, "notes_on_the_results": {"notes": ["The slab, or the cell that it's set against, may not have kept the crystal's state of spins and orbitals. So its figures are unreliable, and none is given as a value.", "The remaining notes are on the crystal's structure and ground state.", "The magnetic order is undecided, since the lowest states are too close to rank with confidence."], "on_the_method": {"known_error": "None applies, since it gives no value."}}, "run_times": {"this_property": ["The learned potential PET-OMat, first guess at the structure, which DFT may not use (14 atoms): 9 s on 4 vCPUs (Intel Xeon).", "The learned potential PET-OMat, screening and relaxations of candidate slabs, 3 runs (at most 96 atoms): from 90 s (1 face) to 3.0 min (7 faces) on 16 vCPUs (AMD EPYC), summing to 6.3 min.", "r²SCAN relaxation in a fixed cell, 4 runs (spin-polarised, cell with vacuum): from 1.7 min (28 atoms, 25 k-points, 5 steps) to 8.1 min (42 atoms, 20 k-points, 9 steps) on 16 vCPUs (Intel Xeon), summing to 14 min.", "r²SCAN single point, 7 runs (spin-polarised): from 96 s (28 atoms, 64 k-points, cell with vacuum) to 4.4 min (14 atoms, 832 k-points) on 16 vCPUs, summing to 18 min.", "Together these used 10 vCPU-hours.", "These runs were for 4 cuts of its faces together."]}}